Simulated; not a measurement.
{"formula": "FeOF", "space_group": "Pnma", "property": "relaxed structure and formation energy", "method": {"name": "r²SCAN+U (U = 2.5 eV on Fe)", "program": "dft", "known_error": "On oxides and halides with a U in our tests, it missed measured formation enthalpies by 0.03 eV per atom and volumes by 1% on average. Its competing phases and elements may have used any of our builds. Put on one zero, their energies agreed within 0.13 meV per atom in nine of ten, but about one magnetic run in fifty ended in another state."}, "notes": ["A learned potential took the relaxation's first steps, and DFT finished it. No distortion of lower symmetry was looked for, except any that an order of spins or orbitals brings, so the crystal may be unstable against one.", "The hull is built from a list of measured and predicted phases of these elements, in the same method. Most of those were relaxed by a learned potential and then loosely by DFT, which in a few left the potential's cell as it was.", "The energies of the metals with a U, and of O₂, F₂ and Cl₂, each have a shift that is fitted to measured formation enthalpies.", "In our tests on fluorides of Cr and Co, the method favoured the metal's higher valence by about 0.2 eV per metal atom, which bears on the energy above the hull.", "The formation energy is relative to Fe's fitted energy, O₂'s fitted energy and F₂'s fitted energy.", "In our tests on oxides, the gap in r²SCAN with a U missed measured ones by 0.5 eV on average, and was about as often too wide as too narrow.", "r²SCAN+U can choose the wrong magnetic order, or give one to a crystal that really has none."], "structure": {"cell": {"a": 9.577, "b": 3.037, "c": 4.962}, "sites": [["Fe", "4c", 0.1572, 0.25, 0.0218], ["O", "4c", 0.2714, 0.25, 0.3282], ["F", "4c", 0.4683, 0.25, 0.6928]], "relaxed_in": "r²SCAN+U (U = 2.5 eV on Fe)", "before_relaxation": {"source": "a calculated one from the Materials Project", "space_group": "Pnma", "cell": {"a": 9.561, "b": 3.008, "c": 4.908}, "sites": [["Fe", "4c", 0.1569, 0.25, 0.0258], ["O", "4c", 0.272, 0.25, 0.3283], ["F", "4c", 0.4692, 0.25, 0.6972]]}}, "values": {"formation_energy_eV_per_atom": -2.1, "energy_above_hull_meV_per_atom": 19, "band_gap_eV": 2.87, "gap_is_direct": false, "least_direct_gap_eV": 2.93, "density_g_per_cm3": 4.18, "volume_Å3_per_atom": 12.03, "magnetic_order": "antiferromagnetic", "kind_of_order_is_decided_in_this_method": true, "net_moment_μB_per_formula_unit": 0.0, "dimensions_of_bonding": 3, "is_polar": false, "nearest_neighbours_Å": {"Fe–O": 1.87, "Fe–F": 2.1}, "neighbours": {"Fe": "3 O (1 at 1.87 and 2 at 1.92 Å) and 3 F (1 at 2.10 and 2 at 2.11 Å) [FeO₃F₃ octahedron, uneven bonds, angles 73 to 104°]", "O": "3 Fe (1 at 1.87 and 2 at 1.92 Å)", "F": "3 Fe (1 at 2.10 and 2 at 2.11 Å)"}, "shortest_distances_of_other_pairs_Å": {"Fe–Fe": 3.04}, "lowest_mixture_of_other_formulas": [{"formula": "Fe2O3", "space_group": "R-3c", "share_of_atoms": 0.556, "formation_energy_eV_per_atom": -1.703, "structure_is_from": "the Materials Project"}, {"formula": "FeF3", "space_group": "R-3c", "share_of_atoms": 0.444, "formation_energy_eV_per_atom": -2.638, "structure_is_from": "the Materials Project"}], "energy_above_that_mixture_meV_per_atom": 19}, "measured": ["Measured on FeOF (rutile, P42/mnm): density 4.58 g/cm³ (X-ray density, X-ray cell)."], "notes_on_the_results": {"notes": ["Through its 3 O and 3 F, Fe shares edges with 4 Fe, and corners with 4 Fe (Fe–O–Fe 128°).", "Another structure of this formula, one from the Materials Project in space group P4_2/m, lies 17 meV per atom below the crystal. That structure has a formation energy of −2.116 eV per atom and 10.9 Å³ per atom, and is listed with 12 atoms in its primitive cell. On its own mesh of k-points, that structure's gap is 2.8 eV in r²SCAN+U (a full calculation may find another magnetic order, and a gap that differs by about 1 eV).", "Occupations of the d shells' natural orbitals, out of 1 for each spin, with U = 2.5 eV on Fe: Fe, majority 1.00, 0.99 × 4 and minority 0.23, 0.22, 0.13 × 2, 0.08.", "The band gap is indirect, from the zone-boundary point k = (0, 0, 0.5) to a point near k = (0, 0.26, 0.5). The least direct gap lies at Γ. Here k is in the reciprocal axes of the conventional cell."]}, "run_times": {"relaxation_and_ground_state": ["The learned potential PET-OMat, first guess at the structure, which DFT may not use (12 atoms): 8 s on 4 vCPUs (Intel Xeon).", "r²SCAN+U single point, 17 runs: from 8 s (12 atoms, 64 k-points, light settings) to 25 s (12 atoms, 270 k-points, spin-polarised) on 4 vCPUs, summing to 4.3 min.", "r²SCAN+U single point, 2 runs (24 atoms, spin-polarised, light settings): 6 s (36 k-points) and 8 s (32 k-points) on 16 vCPUs (AMD EPYC).", "r²SCAN+U relaxation, 2 runs (12 atoms, 64 k-points, spin-polarised): 14 s (8 steps) and 18 s (11 steps) on 16 vCPUs (AMD EPYC).", "r²SCAN+U single point with band energies, 3 runs (12 atoms, 270 k-points, spin-polarised): from 11 s (bands at 7 k-points) to 21 s (bands at 100 k-points) on 16 vCPUs (AMD EPYC), summing to 46 s.", "Together these used 42 vCPU-minutes."]}}